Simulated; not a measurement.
{"formula": "Sr2NiH4", "space_group": "Pmmn", "property": "refractive index and optical absorption", "method": {"name": "r²SCAN by independent particles, moved to HSE06's gap, without excitons, local fields, phonons or spin–orbit coupling", "program": "dft", "known_error": "In our tests on 54 crystals with direct gaps over 1.2 eV, it missed the refractive index measured below the gap by 3% on average, while Abbe numbers were about a quarter too high, and absorption near the edge was often only half the measured."}, "notes": ["The onsets share the error of HSE06's gap. In our tests on eight compounds of Cr, Fe, Co or Ni without moments, HSE06's gap was always wider than the measured one, by 0.5 to 2.3 eV, about as much as it lay above plain r²SCAN's.", "Coordinates of k are in the reciprocal axes of the conventional cell."], "caution": "The crystal's structure or ground state is in some doubt; see the notes after the results.", "structure": {"origin_choice": 2, "cell": {"a": 5.236, "b": 7.484, "c": 5.394}, "sites": [["Sr", "4e", 0.25, 0.5031, 0.2358], ["Ni", "2a", 0.25, 0.25, 0.7853], ["H", "4e", 0.25, 0.0505, 0.7012], ["H", "4f", 0.0157, 0.25, 0.9829]], "relaxed_in": "r²SCAN", "starting_structure": "a calculated one from the Alexandria database"}, "values": {"refractive_index_at_long_wavelengths": 2.37, "electronic_permittivity": 5.61, "refractive_index_at_589_nm": 2.59, "refractive_index_at_589_nm_by_polarisation": {"along a": 2.58, "along b": 2.59, "along c": 2.6}, "birefringence_at_long_wavelengths": 0.265, "birefringence_at_589_nm": 0.016, "abbe_number": null, "onset_of_direct_absorption_at_1_per_μm_eV": 1.58, "onset_above_band_gap_eV": 0.1, "onset_of_direct_absorption_at_10_per_μm_eV": 1.93, "direct_absorption_at_589_nm_per_μm": 13, "efficiency_of_an_ideal_solar_cell_0.5_μm_thick_by_direct_absorption_percent": 28.0}, "ground_state": {"method": "r²SCAN", "program": "dft", "energy_above_hull_meV_per_atom": 38, "magnetic_order": "none"}, "notes_on_the_results": {"notes": ["Every transition is moved up by 0.74 eV, which makes the least direct gap 1.58 eV, as in HSE06. The band gap in HSE06 is 1.48 eV, and without phonons nothing is absorbed between the two.", "The transition across r²SCAN's least direct gap, at a point near k = (0, 0, 0.14), is weak: its Kane energy 2|p|²/m is 0.24 eV, as a mean over polarisations (0.71 along a, 0.00 along b and 0.00 along c). No transition at that point up to 3.0 eV higher has a mean Kane energy of 1 eV.", "Some polarisation reaches 1 per μm at 1.58 eV, and at 1.79 eV all of them do, a spread of 0.22 eV. By axis, it is first reached at 1.58 eV along a, 1.79 eV along b and 1.74 eV along c.", "Up to 9 eV, the mean ε₂, smoothed by 0.1 eV, has peaks of 4.4 at 2.7 eV, 5.5 at 3.5 eV and 5.0 at 6.3 eV.", "Light of 589 nm lies above the direct gap, so the index there is the real part of a complex one, which we haven't tested and which can change fast with the wavelength. The mean index doesn't rise from 656 nm to 486, where it is 2.86 and 2.78, so it has no Abbe number.", "Sunlight (AM1.5G) offers 29.8 mA/cm² above the band gap of 1.48 eV, of which a film 500 nm thick on a mirror, with no reflection at its front, absorbs 25.8 by direct transitions. With only the radiative loss of a perfect absorber with that gap, a film's efficiency would be 28.0%.", "The remaining notes are on the crystal's structure and ground state.", "Another structure of this formula, one built by analogy with a form of Mg₂NiH₄, in space group C2/c, lies 6 meV per atom below the crystal.", "At its size, the gap in r²SCAN is typically 20 to 40% too narrow, by our tests, and can be under half the real one."]}, "run_times": {"this_property": ["HSE06 single point with band energies (14 atoms, 90 k-points, bands at 9 k-points): 29 s on 16 vCPUs (Intel Xeon).", "r²SCAN single point with independent-particle optics (14 atoms, 150 k-points, 75-point k-mesh for the optics, 117 bands, k·p interpolation between the k-points): 46 s on 4 vCPUs (AMD EPYC).", "r²SCAN single point with independent-particle optics (14 atoms, 150 k-points, 1 k-point for the optics, 49 empty bands): 15 s on 4 vCPUs (AMD EPYC).", "Together these used 12 vCPU-minutes."]}}